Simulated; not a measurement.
{"formula": "Y2Co4GaGe3", "space_group": "P-4m2", "property": "electric field gradients and quadrupole couplings", "method": {"name": "r²SCAN", "program": "dft", "known_error": "In our tests on 74 crystals, none a known magnet or with a U, 83 quadrupole couplings lay typically 10% from the measured ones, but small ones can be far off, and in four salts with nearly degenerate d orbitals Fe's Mössbauer splittings were mostly 1.6 to 3 times too large."}, "notes": ["The gradients are for atoms at rest. Vzz is the tensor's principal value of largest size. A coupling is the size of eQVzz/h, for the isotope's tabulated quadrupole moment Q (Stone, IAEA, INDC(NDS)-0833, 2021). A site's number counts its element's sites in the structure's order.", "The gradients are those of the magnetic state, whose order, uneven filling of the orbitals or slight distortion can give a site a gradient or an asymmetry that the structure's symmetry forbids. Where it makes a site's atoms differ, the largest is given. An NQR line leaves out the hyperfine field of that order, which would split it.", "The remaining notes are on the crystal's structure and ground state.", "r²SCAN puts the magnetic metals Cr, Fe and Co too low in energy beside many of their compounds, so one that has been made can seem unstable, most of all where that element is among its competing phases.", "r²SCAN can give a metal moments that are too large, or that the real one lacks, and can choose the wrong order."], "caution": "Some of these results are doubtful; see the notes after them.", "structure": {"cell": {"a": 4.009, "c": 9.838}, "sites": [["Y", "2g", 0, 0.5, 0.253], ["Co", "1a", 0, 0, 0], ["Co", "1b", 0.5, 0.5, 0], ["Co", "2g", 0, 0.5, 0.6307], ["Ga", "1c", 0.5, 0.5, 0.5], ["Ge", "1d", 0, 0, 0.5], ["Ge", "2g", 0, 0.5, 0.8677]], "relaxed_in": "r²SCAN", "starting_structure": "a calculated one from the Alexandria database"}, "values": {"sites": {"Y": {"Vzz_1e21_V_per_m2": 2.57, "asymmetry": 0.47}, "Co1": {"Vzz_1e21_V_per_m2": -1.78, "asymmetry": 0.74, "isotope": "59Co", "quadrupole_coupling_size_MHz": 18.1, "highest_NQR_line_MHz": 3.65}, "Co2": {"Vzz_1e21_V_per_m2": -1.48, "asymmetry": 0.81, "isotope": "59Co", "quadrupole_coupling_size_MHz": 15.0, "highest_NQR_line_MHz": 3.0}, "Co3": {"Vzz_1e21_V_per_m2": 1.14, "asymmetry": 0.19, "isotope": "59Co", "quadrupole_coupling_size_MHz": 11.5, "highest_NQR_line_MHz": 2.46}, "Ga": {"Vzz_1e21_V_per_m2": -5.32, "asymmetry": 0.03, "Vzz_axis": "along c", "isotope": "69Ga", "quadrupole_coupling_size_MHz": 22.0, "highest_NQR_line_MHz": 11.0}, "Ge1": {"Vzz_1e21_V_per_m2": -5.36, "asymmetry": 0.18, "isotope": "73Ge", "quadrupole_coupling_size_MHz": 25.4, "highest_NQR_line_MHz": 4.22}, "Ge2": {"Vzz_1e21_V_per_m2": -1.71, "asymmetry": 0.12, "isotope": "73Ge", "quadrupole_coupling_size_MHz": 8.09, "highest_NQR_line_MHz": 1.35}}}, "ground_state": {"method": "r²SCAN", "program": "dft", "energy_above_hull_meV_per_atom": 69, "magnetic_order": "antiferromagnetic"}, "notes_on_the_results": {"notes": ["By Löwdin's projections, Ga's p orbital along the axis of Vzz holds 0.94 electrons, and the two across it 0.74 each on average. These counts move charge from anions to cations, so they compare only between sites with like neighbours, and to about 0.03 electron. In our tests such counts followed large changes of a gradient, but not always those of about 10%.", "At Y, Co1, Co2, Co3, Ge1 and Ge2, a coarser mesh of k-points may change the gradient by up to a quarter, or by 0.04 × 10²¹ V/m² where it is small.", "Where the asymmetry is near 1, Vzz's sign and axis say little.", "The remaining notes are on the crystal's structure and ground state.", "In its magnetic order, a distortion strains the crystal by up to 0.5% and shifts atoms by up to 0.02 Å, which is averaged out in the structure that is given."]}, "run_times": {"this_property": ["r²SCAN single point with electric field gradients, 2 runs (20 atoms, spin-polarised): 6.0 min (280 k-points) and 11 min (576 k-points) on 16 vCPUs (AMD EPYC).", "r²SCAN single point (20 atoms, 294 k-points, spin-polarised): 6.6 min on 16 vCPUs (AMD EPYC).", "Together these used 6.4 vCPU-hours."]}}